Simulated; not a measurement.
{"formula": "C12H17NS", "space_group": "P2_1", "property": "band gap", "method": {"name": "HSE06, without phonons or spin–orbit coupling, but for the values that name the coupling", "program": "dft", "known_error": "In our tests on crystals of molecules or rare-gas atoms, HSE06's gap was 2 to 4.6 eV narrower than our G₀W₀'s and 3.8 narrower than one measured band gap, though 0.3 above one edge of absorption."}, "notes": ["HSE06's band edges were sought on its k-mesh, at points where the ground state's bands lie at or near their edges, and where its own levels pointed to a narrower gap. So a place that symmetry doesn't fix is usually taken from those bands, and is only rough.", "Coordinates of k are in the reciprocal axes of the conventional cell."], "values": {"band_gap_eV": 4.45, "gap_type": "indirect, but nearly direct", "valence_top_at": "zone-boundary point k = (0.5, 0.5, −0.5)", "conduction_bottom_at": "zone-boundary point k = (0, 0, 0.5)", "least_direct_gap_eV": 4.48, "least_direct_gap_at": "near k = (0.5, 0.42, −0.5)", "band_gap_with_spin_orbit_eV": 4.45}, "structure": {"cell": {"a": 7.179, "b": 7.769, "c": 9.88, "beta": 102.66}, "sites": [["C", "2a", 0.0157, 0, 0.1221], ["C", "2a", 0.0975, 0.1627, 0.1376], ["C", "2a", 0.1094, 0.8644, 0.2008], ["C", "2a", 0.1148, 0.5578, 0.5492], ["C", "2a", 0.2664, 0.8221, 0.664], ["C", "2a", 0.2707, 0.1931, 0.2311], ["C", "2a", 0.2825, 0.8922, 0.293], ["C", "2a", 0.2901, 0.6286, 0.6491], ["C", "2a", 0.3624, 0.1108, 0.7595], ["C", "2a", 0.3672, 0.0556, 0.3096], ["C", "2a", 0.4121, 0.9195, 0.7728], ["C", "2a", 0.4184, 0.8569, 0.9196], ["H", "2a", -0.0139, 0.5878, 0.5862], ["H", "2a", 0.0257, 0.2701, 0.0783], ["H", "2a", 0.051, 0.7352, 0.1888], ["H", "2a", 0.1188, 0.4803, 0.9516], ["H", "2a", 0.1017, 0.6144, 0.4462], ["H", "2a", 0.1232, 0.418, 0.5396], ["H", "2a", 0.1268, 0.8428, 0.6897], ["H", "2a", 0.2238, 0.1305, 0.7859], ["H", "2a", 0.2595, 0.8815, 0.5626], ["H", "2a", 0.2777, 0.8703, 0.9442], ["H", "2a", 0.2999, 0.5666, 0.7505], ["H", "2a", 0.3553, 0.7863, 0.3543], ["H", "2a", 0.3521, 0.1557, 0.6532], ["H", "2a", 0.4291, 0.479, 0.5305], ["H", "2a", 0.468, 0.1889, 0.8291], ["H", "2a", 0.4613, 0.7221, 0.9327], ["H", "2a", 0.4799, 0.4323, 0.005], ["N", "2a", 0.4602, 0.5816, 0.5954], ["S", "2a", 0.3449, 0.4082, 0.262]], "relaxed_in": "r²SCAN+rVV10", "starting_structure": "a measured one from the Crystallography Open Database"}, "ground_state": {"method": "r²SCAN+rVV10", "program": "dft", "energy_above_hull_meV_per_atom": 112, "band_gap_eV": 3.62, "magnetic_order": "none"}, "notes_on_the_results": {"notes": ["Spin–orbit coupling doesn't change the gap in r²SCAN on this structure, and so is taken not to change HSE06's."]}, "run_times": {"this_property": ["HSE06 single point with band energies (62 atoms, 12 k-points, bands at 9 k-points): 41 s on 16 vCPUs (AMD EPYC).", "r²SCAN single point, 2 runs (62 atoms): 5 s (24 k-points) and 12 s (72 k-points) on 16 vCPUs (AMD EPYC).", "r²SCAN single point with band energies, 3 runs (62 atoms, 24 k-points): from 9 s (bands at 9 k-points) to 22 s (bands at 56 k-points) on 16 vCPUs (AMD EPYC), summing to 52 s.", "r²SCAN+SOC single point with band energies (62 atoms, 24 k-points, with a search for the band edges over many further k-points): 92 s on 16 vCPUs (AMD EPYC).", "Together these used 54 vCPU-minutes.", "Of these, the runs added for a study of the band edges with spin–orbit coupling (methods run: r²SCAN, r²SCAN+SOC) used 43 vCPU-minutes.", "A calculation may also rest on runs that weren't added for it."]}}